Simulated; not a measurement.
{"formula": "LiCa3Sb2H", "space_group": "Pnma", "property": "electric field gradients and quadrupole couplings", "method": {"name": "r²SCAN", "program": "dft", "known_error": "In our tests on 74 crystals, 83 quadrupole couplings of various elements lay typically 10% from the measured ones, and within 25% four times in five, though small ones can be far off."}, "notes": ["The gradients are for atoms at rest. Vzz is the tensor's principal value of largest size. A coupling is the size of eQVzz/h, for the isotope's tabulated quadrupole moment Q (Stone, IAEA, INDC(NDS)-0833, 2021). A site's number counts its element's sites in the structure's order.", "Spin–orbit coupling is left out, which can move the gradients at and beside Sb. In our tests it moved some heavy elements' by next to nothing, and Bi's in Bi₂Se₃ by over half.", "Our tests had no ²H.", "The remaining notes are on the crystal's structure and ground state.", "The gap in r²SCAN is typically 20 to 30% too narrow, by our tests."], "caution": "Some of these results are doubtful; see the notes after them.", "structure": {"cell": {"a": 12.07, "b": 4.535, "c": 12.326}, "sites": [["Li", "4c", 0.1322, 0.25, 0.1384], ["Ca", "4c", 0.0597, 0.25, 0.3758], ["Ca", "4c", 0.2186, 0.25, 0.7112], ["Ca", "4c", 0.361, 0.25, 0.4369], ["Sb", "4c", 0.3162, 0.25, 0.0126], ["Sb", "4c", 0.4848, 0.25, 0.6767], ["H", "4c", 0.2327, 0.25, 0.2805]], "relaxed_in": "r²SCAN", "starting_structure": "a guess, made by putting other elements into another crystal's structure, and relaxing or resizing it with learned potentials"}, "values": {"sites": {"Li": {"Vzz_1e21_V_per_m2": 0.144, "asymmetry": 0.39, "isotope": "7Li", "quadrupole_coupling_size_MHz": 0.14, "highest_NQR_line_MHz": 0.072}, "Ca1": {"Vzz_1e21_V_per_m2": -0.77, "asymmetry": 0.02, "isotope": "43Ca", "quadrupole_coupling_size_MHz": 0.756, "highest_NQR_line_MHz": 0.162}, "Ca2": {"Vzz_1e21_V_per_m2": -1.27, "asymmetry": 0.84, "isotope": "43Ca", "quadrupole_coupling_size_MHz": 1.25, "highest_NQR_line_MHz": 0.247}, "Ca3": {"Vzz_1e21_V_per_m2": 0.84, "asymmetry": 0.52, "isotope": "43Ca", "quadrupole_coupling_size_MHz": 0.824, "highest_NQR_line_MHz": 0.172}, "Sb1": {"Vzz_1e21_V_per_m2": 3.92, "asymmetry": 0.4, "Vzz_axis": "at 86° to its shortest bond (to Li)", "isotope": "121Sb", "quadrupole_coupling_size_MHz": 51.4, "highest_NQR_line_MHz": 15.0}, "Sb2": {"Vzz_1e21_V_per_m2": 2.0, "asymmetry": 0.43, "Vzz_axis": "at 71° to its shortest bond (to Li)", "isotope": "121Sb", "quadrupole_coupling_size_MHz": 26.2, "highest_NQR_line_MHz": 7.6}, "H": {"Vzz_1e21_V_per_m2": 0.046, "asymmetry": 0.82, "isotope": "2H", "quadrupole_coupling_size_MHz": 0.0031, "highest_NQR_line_MHz": 0.003}}}, "ground_state": {"method": "r²SCAN", "program": "dft", "energy_above_hull_meV_per_atom": 4, "magnetic_order": "none"}, "notes_on_the_results": {"notes": ["By Löwdin's projections, Sb1's p orbital along the axis of Vzz holds 1.44 electrons, and the two across it 1.46 each on average; Sb2's p orbital along the axis of Vzz holds 1.48 electrons, and the two across it 1.48 each on average. These counts move charge from anions to cations, so they compare only between sites with like neighbours, and to about 0.03 electron. In our tests an imbalance of under 0.2 electron followed the gradient poorly.", "Where the asymmetry is near 1, Vzz's sign and axis say little."]}, "run_times": {"this_property": ["r²SCAN single point with electric field gradients (28 atoms, 72 k-points): 25 s on 16 vCPUs (Intel Xeon).", "r²SCAN single point (28 atoms, 72 k-points): 28 s on 16 vCPUs (Intel Xeon).", "Together these used 14 vCPU-minutes."]}}